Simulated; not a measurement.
{"formula": "Ti4O7", "space_group": "P1", "property": "the gap and the moments in a hybrid functional", "method": {"name": "a hybrid functional, starting from the crystal as relaxed in r²SCAN+U (U = 1.4 eV on Ti)", "program": "dft", "settings": {"hybrid": "B3LYP"}, "run_in": "B3LYP", "as_run": ["The DFT code calculated the crystal as relaxed in r²SCAN+U, with no atom moved and in its magnetic order, in B3LYP, which has 20% exact exchange at every range, with parameters fitted to molecules."], "in_general": "Bands and any moments are made self-consistent in the hybrid from the ground state's magnetic order, with atoms held and without spin–orbit coupling. The less a crystal screens, the more exact exchange it needs. In our tests against 125 nonmagnetic solids' measured gaps, HSE06 was mostly nearer where PBE0 gave under 5 eV, which averaged 0.5 too wide. PBE0 was nearer above. Beyond 6.5 eV both fell short. The DFT code gives the levels and the moments, and our own scripts find the band edges among them."}, "notes": ["The DFT code calculated the crystal as relaxed in r²SCAN+U, with no atom moved and in its magnetic order, in B3LYP, which has 20% exact exchange at every range, with parameters fitted to molecules."], "values": {"band_gap_by_B3LYP_in_eV": 1.5}, "structure": {"cell": {"a": 5.651, "b": 6.948, "c": 7.138, "alpha": 63.92, "beta": 71.25, "gamma": 75.47}, "sites": [["Ti", "1a", 0, 0, 0], ["Ti", "1a", 0.0019, 0.9982, 0.5052], ["Ti", "1a", 0.4323, 0.7323, 0.3201], ["Ti", "1a", 0.4498, 0.7482, 0.8139], ["Ti", "1a", 0.5157, 0.2787, 0.6556], ["Ti", "1a", 0.5365, 0.2651, 0.1543], ["Ti", "1a", 0.8978, 0.4734, 0.6713], ["Ti", "1a", 0.9143, 0.467, 0.1715], ["O", "1a", 0.0903, 0.701, 0.4903], ["O", "1a", 0.1259, 0.8873, 0.7602], ["O", "1a", 0.176, 0.2583, 0.7915], ["O", "1a", 0.2561, 0.4642, 0.0498], ["O", "1a", 0.3323, 0.8284, 0.0657], ["O", "1a", 0.3738, 0.0242, 0.3201], ["O", "1a", 0.5115, 0.4273, 0.3369], ["O", "1a", 0.5412, 0.5962, 0.6147], ["O", "1a", 0.6303, 0.9782, 0.6531], ["O", "1a", 0.6876, 0.2038, 0.8976], ["O", "1a", 0.7431, 0.5399, 0.9384], ["O", "1a", 0.802, 0.7434, 0.1792], ["O", "1a", 0.8828, 0.1532, 0.2176], ["O", "1a", 0.9146, 0.3208, 0.4752]], "relaxed_in": "r²SCAN+U (U = 1.4 eV on Ti)", "starting_structure": "a measured one from the Crystallography Open Database"}, "notes_on_the_results": {"notes": ["Band gap (B3LYP): 1.50 eV, indirect. The least direct gap is 1.53 eV. That is in the zone of the magnetic cell, which is twice as large as the crystal's primitive cell and folds its bands. r²SCAN+U's own gap is 0.64 eV, and its least direct gap is 0.66 eV.", "Moments in B3LYP: Ti7 0.51 (0.51 before), Ti5 0.56 (0.56 before), Ti1 0.61 (0.61 before), Ti2 0.60 (0.60 before) μB, with a net moment of 0.00 μB per formula unit."]}, "run_times": {"this_calculation": ["B3LYP single point (44 atoms, 18 k-points, spin-polarised): 57 min on 16 vCPUs (Intel Xeon).", "B3LYP single point with band energies (44 atoms, 18 k-points, bands at 8 k-points, spin-polarised): 29 min on 32 vCPUs (Intel Xeon).", "Together these used 30 vCPU-hours."]}}